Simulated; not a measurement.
{"formula": "LaSbS2Br2", "space_group": "P2_1/c", "property": "point defect", "of": {"defect": "Mg on La's site", "site": ["La", "4e", 0.3775, 0.6239, 0.256]}, "method": {"name": "r²SCAN+rVV10 supercell at one k-point, searched from several starting structures in PBEsol, corrected for its size, and set against HSE06's band edges", "program": "VASP 6.6.1, with our DFT code for the band edges and the permittivity, and pydefect 0.10.1 for the correction", "known_error": "Twenty-four acceptors' levels were 0.26 eV from measured ones on average, and mostly too deep; formation energies were 0.5 eV off for Schottky and Frenkel pairs, nearly all in halides, and a like calculation of neutral oxygen vacancies was 0.8 eV off."}, "notes": ["This Mg has no valence electron left to give once the defect's charge is −1, so at +1 the further holes are on the host's atoms. Only the nearest neighbours are listed, so longer bonds may be left out. HSE06 often makes so wide a gap too narrow, by a few tenths of an eV or, in the widest, by over 2 eV, so levels may lie further from one edge or both than is given, and one just inside the true gap may be missed. The edges' error also passes into the formation energies of charged states, and of those with a shallow or localised carrier.", "The remaining notes are on the crystal's structure and ground state.", "The gap in r²SCAN+rVV10 is typically 20 to 30% too narrow, by our tests."], "caution": "Some of these results are doubtful; see the notes after them.", "values": {"host_band_gap_eV": 2.99, "stable_charges": [1, -1], "further_charges_may_be_stable": true, "transition_levels": [{"charges": "+1/-1", "above_valence_band_eV": 0.61, "below_conduction_band_eV": 2.38}], "formation_energy_with_fermi_level_at_valence_band_top_eV": {"+1": 1.3, "-1": 2.52}, "formation_energy_with_fermi_level_in_mid_gap_eV": 1.02, "growth_for_these_energies": {"favours_the_defect": "most", "chemical_potentials_from_elements_at_0_K_eV": {"Mg": -3.07, "La": -5.96}, "in_equilibrium_with": ["Br₂ gas at 1000 K and 1 bar", "solid MgSbS₂Br from Alexandria"]}}, "structure": {"cell": {"a": 8.796, "b": 9.226, "c": 17.235, "beta": 104.43}, "sites": [["La", "4e", 0.1125, 0.1307, 0.2354], ["La", "4e", 0.3775, 0.6239, 0.256], ["Sb", "4e", 0.2277, 0.6584, 0.9462], ["Sb", "4e", 0.2328, 0.0464, 0.9569], ["S", "4e", 0.0287, 0.6498, 0.4492], ["S", "4e", 0.1613, 0.6699, 0.8017], ["S", "4e", 0.1644, 0.0703, 0.8121], ["S", "4e", 0.4262, 0.6481, 0.4483], ["Br", "4e", 0.0532, 0.617, 0.1261], ["Br", "4e", 0.3375, 0.5668, 0.6573], ["Br", "4e", 0.3419, 0.1801, 0.6647], ["Br", "4e", 0.4223, 0.1208, 0.3685]], "relaxed_in": "r²SCAN+rVV10", "starting_structure": "a measured one from the Crystallography Open Database"}, "ground_state": {"method": "r²SCAN+rVV10", "program": "our DFT code", "energy_above_hull_meV_per_atom": 0, "magnetic_order": "none"}, "notes_on_the_results": {"notes": ["Charges from +1 to −1 were calculated, in a supercell of 96 atoms whose images lie 12.7 Å apart. There, at one mean-value k-point, away from Γ, VASP relaxed ten defect structures with PBEsol, and then, with r²SCAN+rVV10, the best at each charge that the defect held. A relaxation stops, often at its first step in the second functional, once it is predicted to gain under 4 meV more in the first or 8 meV in the second, and that gain is counted. One that runs out of steps may have up to 50 meV left. The size correction (after Kumagai and Oba) uses a static permittivity of 9.7 to 13.4 by axis. Of two sites it is on the one that is lowest at a charge of −1, by 0.41 eV in PBEsol. Its other charges were started only there, and on another site its levels may differ.", "Aligned by the mean electrostatic potential, HSE06's valence-band top lies 0.31 eV below r²SCAN+rVV10's, and its conduction-band bottom 0.23 eV above r²SCAN+rVV10's, whose gap is 2.46 eV with the supercell's settings. These values leave out spin–orbit coupling, which narrows the ground state's gap by 0.07 eV. Unless it is said below, a deep level stays put while those edges move, so its depth changes by that edge's shift.", "The level (+1/−1) is where those two charges cross, but the charge 0 may be stable between them, since not every starting structure settled in the search for a distortion that traps its hole. The charge of +1 may not be stable at all, since the state at a charge of 0 may lie lower.", "At a charge of −1, it has 3 S at 2.54 to 2.59 Å and 2 Br at 2.65 to 2.73 Å, where La had 3 S at 2.93 to 3.24 Å and 6 Br at 3.09 to 3.30 Å (of which 4 Br are now 3.86 to 4.37 Å away), and lies 1.1 Å off the site. At a charge of +1, it has 3 S at 2.52 to 2.57 Å and 2 Br at 2.63 to 2.73 Å, where La had 3 S at 2.93 to 3.24 Å and 6 Br at 3.09 to 3.30 Å (of which 4 Br are now 3.98 to 4.53 Å away), and lies 1.1 Å off the site, and two S have formed a bond of 2.10 Å.", "Not every starting structure settled in the search for a distortion that traps a hole at a charge of −1, so a lower state at a charge of 0 may have been missed.", "These further numbers aren't settled. With a calculated band mass of 1.9 free-electron masses, a hydrogen-like model would bind the hole at a charge of 0 by roughly 0.2 eV.", "Br₂ is taken as no richer than at 1000 K and 1 bar, and all else is at 0 K. With the Fermi level less than 0.47 eV below the conduction-band bottom its energy is below zero, so it would form until it had pushed the Fermi level back."]}, "run_times": {"this_property": ["Our DFT code, r²SCAN single point, 2 runs (48 atoms): 24 s (36 k-points) and 37 s (12 k-points) on 16 vCPUs.", "Our DFT code, r²SCAN single point with band energies, 2 runs (48 atoms, 12 k-points): 36 s (bands at 38 k-points) and 37 s (bands at 37 k-points) on 16 vCPUs (AMD EPYC).", "Our DFT code, HSE06 single point with band energies (48 atoms, 4 k-points, bands at 3 k-points): 15 min on 32 vCPUs (Intel Xeon).", "Our DFT code, r²SCAN single point with band energies (48 atoms, 16 k-points, bands at 4 k-points): 39 s on 16 vCPUs (Intel Xeon).", "Our DFT code, r²SCAN DFPT Γ-point phonons, permittivity and Born charges with their ground state (48 atoms, 12 k-points, further k-points of its own for the field's response): 15 min on 16 vCPUs (Intel Xeon).", "pydefect, finite-size charge corrections, 20 runs: 2 to 5 s each on 4 vCPUs (AMD EPYC), summing to 60 s.", "Its runs, timed or not, include those on the perfect crystal, and any on an element, but not those behind its hull of competing phases."]}}